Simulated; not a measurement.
{"what": "The passage of one W atom through monolayer 1H-MoS₂ with one Mo vacancy.", "series": ["Metals through monolayer 1H-MoS₂ with one Mo vacancy (the metal changes)", "W through openings in monolayer 1H-MoS₂ (the opening changes)", "W through sheets with one metal vacancy (the sheet changes)"], "method": "Plane-wave PAW DFT in our DFT code, with a smooth cutoff about 450 eV, Gaussian smearing of 0.01 eV, a dipole correction and a search for lower electronic states at each minimum and top. Structures, and every value that names no other method, are from r²SCAN+rVV10 on Γ alone, at its own lattice constant. The values of HSE06+rVV10, rev-vdW-DF2, RPBE are single points at those structures, and not their own minima or saddles. HSE06's rVV10 has our DFT code's own fitted damping. RPBE has no dispersion. Each value under energies includes the change that r²SCAN+rVV10 gave on a Γ-centred 3×3 k-mesh. The periodic cell is neutral, with one guest, and the sheet free-standing, with no substrate, metal film or field. Energies are static, with no zero-point or thermal terms, and with collinear spin and no spin–orbit coupling.", "search": "The learned potential PET-MAD-S 1.6 proposed the structures: it dropped the atom on up to ten spots of each face (or of one, where they're alike) and put it at 16 random places in the sheet, all within 2.4 Å of the defect's middle. The minima and tops given here were then relaxed in r²SCAN+rVV10, with every atom free and the cell fixed, the tops by a climbing elastic band. The atom was also dropped into the widest channel in r²SCAN+rVV10 itself. The path is the lowest over all those hops, which may be joined through copies by symmetry. Hops that looked far lower than the highest weren't climbed. No path was tried on which the atom stays behind in place of one of the sheet's, so a lower route may exist.", "lab_check": "The barriers are unchecked, as we found no measured one for a metal's passage through a known opening. Against related measurements, mostly on supported sheets or bulk crystals, r²SCAN+rVV10 missed two of our marks. Taking a top under the free atom's energy plus 0.3 eV as passable, it gave 4 of 5 reported outcomes (3 of them inferred with DFT's help), but not the only one that was blocked, Au at bilayer silica. For K on graphene it gave a binding 46% (0.46 eV) stronger, and a height just over 7% lower, than those on graphite, against marks of 25% and 7%. It met our marks on 6 bond lengths in graphene's holes (1.2% off on average; 4 are EXAFS fits of N-doped carbon powders) and on adatoms' sites and magnetism (5 of 6 right, but not Co's site).", "known_errors": "The search can miss a lower path or minimum. A second one, with other random starts and twice the effort, moved 5 of 58 random cases' barriers by over 0.1 eV: one down by 0.4 eV (53%), and four up by 8 to 14%. Another learned potential led DFT to a barrier over 0.1 eV lower in 2 of 27 (by 4 to 5%), and to such a deeper minimum in 1 of 28 (by 7% of its binding). Cells about twice as large moved 10 barriers by 0.05 eV on average (1.5% of their mean, but 45% of the smallest), and their binding energies by up to 7%, though the cases that depend most on the k-mesh weren't among them. In 4 cases VASP, on the same structures, differed by up to 0.02 eV in the barrier (at most 8%) and up to 0.13 eV in the binding energy (29% of that one).", "definitions": "A minimum counts if the guest has pulled none of the sheet's atoms from its place and lies within 3.2 Å of the defect's axis, or else only where no other was found. A landing is the lowest such one that an atom dropped from that side relaxed into, which can lie within the sheet, or at which the proposed paths stopped at over 2.1 Å from the middle on that side, if the way from there has the same top. A barrier is the path's top over that landing, so it leaves out the energy to get away again afterwards. The binding energy is the free atom's and the empty sheet's, less that of the deepest minimum that counts, which needn't lie on the path. A height is over the sheet's middle plane, as that lies about the atom. The solid metal is bcc W.", "empty_sheet": {"cell": "Mo26S54", "unstrained_lattice_constant_A": 3.172, "faces_are_alike": true, "widest_straight_channel_radius_to_the_nuclei_A": 1.92, "cell_moment_muB": {"r²SCAN+rVV10": 0.0, "HSE06+rVV10": 0.0, "rev-vdW-DF2": 0.0, "RPBE": 0.0}, "highest_filled_and_lowest_empty_level_from_the_upper_vacuum_eV": {"r²SCAN+rVV10": [-5.96, -5.46], "HSE06+rVV10": [-6.27, -5.38]}, "about": "This is the lowest form that was found from starts near the plain cut. One whose atoms have hopped to other sites could be lower.", "largest_move_as_the_opening_relaxed_A": 0.09}, "free_atom_moment_muB": {"r²SCAN+rVV10": 6.0, "HSE06+rVV10": 6.0, "rev-vdW-DF2": 6.0, "RPBE": 6.0}, "outcome": "From above the atom relaxes as far as it does from below, so no barrier was found on the way in. What holds it back is the depth of its minimum. In r²SCAN+rVV10 the opening holds the atom 13.8 eV more tightly than the perfect sheet does, so getting away costs more than passing.", "energies": {"barrier_from_above_eV": {"r²SCAN+rVV10": 0.0}, "binding_energy_eV": {"r²SCAN+rVV10": 15.7, "HSE06+rVV10": 16.6, "rev-vdW-DF2": 15.73, "RPBE": 14.47}, "deepest_minimum_over_the_solid_metal_eV": {"r²SCAN+rVV10": -7.34}, "deepest_minimum_over_an_adatom_on_the_perfect_sheet_eV": {"r²SCAN+rVV10": -13.77, "HSE06+rVV10": -14.76, "rev-vdW-DF2": -13.6, "RPBE": -13.16}}, "agreement": {"binding_energy": "The 4 functionals span 2.13 eV (14% of r²SCAN+rVV10's value), and agree on the sign."}, "landing_from_above": {"height_A": -0.0, "nearest_neighbours_A": {"S": [2.4, 2.4, 2.4, 2.4, 2.4, 2.4], "Mo": [3.17, 3.17, 3.17, 3.17, 3.17, 3.17]}, "guest_hirshfeld_moment_muB": 0.0, "guest_bader_charge_e": 1.5, "largest_move_of_a_sheet_atom_A": 0.09, "cell_moment_muB": {"r²SCAN+rVV10": 0.0, "HSE06+rVV10": 0.0, "rev-vdW-DF2": 0.0, "RPBE": 0.0}, "highest_filled_and_lowest_empty_level_from_the_upper_vacuum_eV": {"r²SCAN+rVV10": [-6.16, -4.39], "HSE06+rVV10": [-6.44, -4.27]}}, "structures": {"about": "Cartesian positions in Å, from r²SCAN+rVV10, of the guest and of 24 of the sheet's atoms about its way.", "cell": [[14.276, 8.242, 0.0], [-14.276, 8.242, 0.0], [0.0, 0.0, 17.0]], "empty": ["Mo 3.17 -0.05 0.00", "S 4.79 -0.93 1.55", "S -3.13 1.81 1.54", "S -3.13 1.81 -1.54", "S 1.66 -0.96 1.57", "S 1.66 -0.96 -1.57", "Mo -1.54 2.77 0.00", "S 0.00 1.92 1.57", "S 0.00 1.92 -1.57", "Mo 1.54 2.77 0.00", "S 3.13 1.81 1.55", "S 3.13 1.81 -1.55", "S 1.59 4.61 1.55", "S 1.59 4.61 -1.55", "Mo -1.63 -2.72 0.00", "S 0.00 -3.61 1.55", "S 0.00 -3.61 -1.55", "Mo 1.63 -2.72 0.00", "S 3.20 -3.68 -1.55", "S -3.20 -3.68 1.55", "S -3.20 -3.68 -1.55", "Mo -3.17 -0.05 0.00", "S -1.66 -0.96 1.57", "S -1.66 -0.96 -1.57"], "landing_from_above": ["W 0.00 0.00 0.00", "Mo 3.17 0.00 0.00", "S 4.76 -0.91 1.56", "S -3.18 1.83 1.56", "S -3.18 1.83 -1.56", "S 1.58 -0.91 1.56", "S 1.58 -0.91 -1.56", "Mo -1.59 2.75 0.00", "S 0.00 1.83 1.56", "S 0.00 1.83 -1.56", "Mo 1.59 2.75 0.00", "S 3.18 1.83 1.56", "S 3.18 1.83 -1.56", "S 1.59 4.58 1.56", "S 1.59 4.58 -1.56", "Mo -1.58 -2.75 0.00", "S 0.00 -3.67 1.56", "S 0.00 -3.67 -1.56", "Mo 1.58 -2.75 0.00", "S 3.17 -3.66 -1.56", "S -3.17 -3.66 1.56", "S -3.17 -3.66 -1.56", "Mo -3.17 0.00 0.00", "S -1.58 -0.91 1.56", "S -1.58 -0.91 -1.56"]}, "run_times": ["relaxation with r²SCAN+rVV10 in our DFT code (3 atoms): 6 s on 8 vCPUs (AMD EPYC).", "starting structures, relaxed by the learned potential PET-MAD-S 1.6 (80 atoms): 63 s on 4 vCPUs (AMD EPYC).", "r²SCAN+rVV10 relaxations in our DFT code, with searches for lower electronic states, 25 runs (80 to 81 atoms): 99 to 829 s each on 16 vCPUs (AMD EPYC, Intel Xeon).", "a search for resting places and paths, by the learned potential PET-MAD-S 1.6 (81 atoms): 159 s on 8 vCPUs (AMD EPYC).", "single points in our DFT code, with searches for lower electronic states, by r²SCAN+rVV10, rev-vdW-DF2, RPBE, 3 runs (1 to 81 atoms): 36 to 710 s each on 16 vCPUs (AMD EPYC).", "HSE06+rVV10 single point in our DFT code, started from r²SCAN+rVV10's, with searches for lower electronic states, 3 runs (1 to 81 atoms): 16 to 50 s each on one H200.", "r²SCAN+rVV10 relaxation of the solid metal in our DFT code (1 atoms): 9 s on 8 vCPUs (AMD EPYC)."]}